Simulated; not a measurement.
{"material": "amorphous SiO₂/largely crystalline HfO₂ with an oxide layer of 75% Sc and 25% P", "family": "dipole layers between amorphous silica and largely crystalline hafnia", "design": {"dopant": "P", "codopant": "Sc", "share": 75}, "added_cations_1e14_per_cm2": {"P": 1.81, "Sc": 5.44}, "method": "Learned potentials made this structure. NEP89 quenched the two films, and PET-MAD relaxed them, and then, with every mass set to 25 u, melted the middle of the stack at 5000 K, held it at 3200 K for 4.5 ps, cooled it to 1400 K in 9 ps and then to 100 K, and relaxed it. r²SCAN at 500 eV (PAW, Γ point, dipole correction) then relaxed it for up to 12 steps, towards 0.12 eV/Å. Atoms tagged 0 stayed where the potentials put them, and those tagged 2 moved as one body. The undoped stacks' and crystalline oxides' values were calculated beforehand in the DFT code, with the same PAW files. A threshold shift is the vacuum step of a blank, which is the same stack with a layer of HfO₂, less this stack's. In trials with P alone, no chain of bonds joined the silica to the hafnia in 3 of 16 cells. The shift of such a cell is that of two separate faces with the oxide between them, and not of a bonded gate stack.", "check_against_measurements": "This method missed its check: for six elements, differences between mean shifts were 0.32 V off, where 0.25 was allowed and predicting no change gives 0.44. That supports a large change's direction, and not its size. The other quantities are unchecked. No measured shift was compared for P. Measured with Sc alone, in other stacks: −0.05 V for a whole film of its oxide, with fixed charge taken out (Adachi et al., ECS Transactions 11(4), 157, 2007).", "limits": "There is no silicon channel, gate metal or fixed charge, and the layer was put at the interface by hand. The potentials have no explicit long-range electrostatics. PET-MAD's energies favour large dipoles more than r²SCAN's do, so it probably exaggerates differences between layers. The slab's free faces can set its gap. The melt's height is fixed by an assumed volume for each oxide, which the added thickness mostly repeats.", "note": "This is one small glass. Its step scatters from glass to glass by 0.6 to 1.2 V, depending on the layer, so only the mean of many is a prediction. A state's shares are as the DFT code divides it among the atoms, and another division would give other shares.", "zero_of_the_shifts": "The blank only adds HfO₂ to HfO₂, which should shift nothing, yet its vacuum step lies 0.26 ± 0.05 V from that of the stack with no layer, for an unknown cause. So the zero of these shifts is unsure by about that much, and those from the blank were mostly more negative than the measured ones. This layer's mean shift is negative from the blank and positive from the stack with no layer, so the calculation doesn't show which way it moves a threshold.", "threshold_shift_of_all_cells_V": {"mean": -0.219, "standard_error": 0.077, "cells": 128, "mean_from_the_stack_with_no_layer": 0.046}, "r2SCAN": {"vacuum_step_hafnia_less_silica_eV": 0.741, "slab_gap_eV": 3.284, "highest_filled_state_shares": {"O": 0.95, "Si": 0.0, "Hf": 0.05, "P": 0.0, "Sc": 0.0}, "lowest_empty_state_shares": {"O": 0.67, "Si": 0.32, "Hf": 0.0, "P": 0.0, "Sc": 0.0}, "threshold_shift_V": -2.563, "largest_force_left_eV_per_angstrom": 0.051, "dopants": {"P": {"effective_coordination_number": 3.92, "oxygen_bond_angstrom": 1.536, "share_of_its_oxygens_on_Si": 0.25, "share_of_its_oxygens_on_Hf": 0.38}, "Sc": {"effective_coordination_number": 4.4, "oxygen_bond_angstrom": 2.039, "share_of_its_oxygens_on_Si": 0.24, "share_of_its_oxygens_on_Hf": 0.62}}, "Si_O_Si_bridges": 44, "oxygens_on_one_Si": 8, "O_O_bonds": 0}, "structure_from_the_learned_potentials": {"cell_angstrom": [10.5, 10.5, 29.0], "elements": "O O Si O O O O O O Si Si Si Si O O Si O Si O O O Si Si O O Si O O Si O O O O Si O Si Si O O Si O O O O O O O O Si O O O Si O O O O Si Si Si Si O Si Si O O O O O Si O O Hf O O Hf O Hf Hf O O O Hf Hf O O Hf O Hf O Hf O O O Hf O Hf O O O O O Hf O O O O O O O O O O O O O O O O Hf O O Hf Hf O O O Hf O O Hf Hf O O O Hf O O Hf Hf O Hf Hf Hf P O O Sc O O O O Sc O O O Sc O Sc Sc O O P Sc O O", "tags": "1100100101001000111011101110101010011110011010010110010101100001001110102121212121212111222222121111122122221112111121111112112222112222122121221111111111111111111111", "positions_angstrom": [[1.951, 2.343, 10.001], [4.4, 8.717, 9.769], [0.344, 5.976, 6.114], [9.718, 9.804, 5.303], [4.838, 2.198, 10.592], [4.152, 6.838, 7.801], [7.251, 0.693, 5.187], [9.092, 4.554, 11.14], [0.529, 8.757, 7.421], [6.923, 10.099, 11.221], [0.458, 9.596, 8.794], [3.5, 6.407, 6.374], [5.054, 5.556, 11.638], [6.832, 5.11, 6.664], [0.654, 3.058, 7.846], [5.507, 4.121, 6.533], [6.938, 10.281, 9.659], [9.449, 8.511, 11.104], [7.817, 5.619, 9.046], [6.113, 8.684, 7.807], [1.481, 0.654, 11.92], [5.324, 3.47, 9.627], [8.057, 5.679, 10.657], [4.323, 5.068, 5.917], [0.3, 8.75, 12.0], [1.624, 9.598, 11.491], [4.466, 2.95, 17.669], [5.189, 3.599, 8.041], [0.594, 2.091, 9.126], [5.562, 2.706, 5.661], [6.674, 5.805, 11.541], [8.28, 10.356, 7.39], [6.884, 1.011, 11.921], [6.818, 10.139, 8.073], [4.544, 0.043, 5.271], [1.886, 2.193, 11.615], [4.911, 1.601, 16.857], [5.746, 9.192, 11.909], [9.631, 9.184, 9.644], [5.759, 1.071, 5.824], [3.595, 9.379, 7.421], [4.328, 6.967, 11.64], [6.856, 3.301, 10.287], [9.48, 6.137, 7.044], [3.091, 2.738, 12.544], [8.721, 3.647, 7.394], [3.735, 7.748, 5.412], [1.652, 9.342, 9.88], [0.486, 8.895, 5.787], [9.795, 2.216, 10.134], [8.915, 7.029, 10.962], [1.92, 6.02, 6.592], [4.563, 8.34, 8.225], [8.941, 2.625, 12.932], [1.916, 9.595, 5.342], [4.63, 4.78, 10.283], [0.292, 7.362, 5.218], [4.352, 8.508, 11.354], [6.201, 2.424, 11.571], [8.717, 0.44, 5.919], [3.476, 9.358, 5.793], [0.119, 4.393, 5.635], [10.071, 3.192, 6.63], [9.573, 3.075, 11.528], [9.642, 1.796, 5.917], [0.574, 0.648, 8.417], [3.056, 9.142, 12.058], [1.216, 9.294, 15.186], [6.117, 1.852, 15.766], [8.234, 5.179, 7.531], [8.225, 9.335, 11.85], [5.866, 0.78, 7.42], [6.662, 5.913, 22.286], [0.942, 2.585, 15.705], [4.914, 7.027, 21.995], [6.475, 6.862, 18.607], [6.661, 4.54, 23.758], [4.796, 4.143, 19.625], [1.415, 3.25, 23.386], [1.228, 6.316, 18.503], [3.164, 4.541, 23.757], [10.363, 8.648, 19.547], [8.414, 8.5, 23.382], [2.655, 3.369, 16.667], [1.416, 9.755, 21.8], [2.435, 8.787, 18.292], [8.156, 4.199, 19.682], [8.757, 0.259, 17.797], [3.162, 5.913, 22.284], [3.163, 9.79, 23.758], [10.163, 0.667, 22.282], [10.163, 4.543, 23.759], [3.164, 2.1, 23.813], [6.664, 7.35, 23.811], [1.369, 10.026, 19.544], [1.415, 4.504, 21.802], [9.83, 6.962, 18.606], [8.517, 7.305, 14.191], [4.275, 4.899, 12.913], [6.224, 3.204, 12.94], [6.63, 5.711, 20.232], [8.412, 4.505, 21.804], [8.414, 3.249, 23.386], [10.016, 5.448, 20.124], [10.164, 2.101, 23.81], [3.162, 7.349, 23.809], [4.914, 1.778, 21.996], [10.164, 7.352, 23.81], [6.496, 3.146, 19.694], [1.157, 3.33, 18.1], [4.936, 5.621, 18.211], [8.412, 9.754, 21.798], [6.75, 0.205, 20.175], [2.794, 5.279, 16.862], [9.666, 7.332, 16.657], [3.201, 0.312, 20.123], [8.413, 7.029, 21.995], [3.157, 5.865, 20.058], [8.17, 5.613, 18.084], [7.406, 3.201, 14.656], [4.966, 8.15, 19.071], [5.494, 0.394, 17.799], [10.165, 1.936, 17.339], [6.663, 0.664, 22.286], [9.146, 4.517, 14.861], [10.21, 0.606, 20.196], [10.163, 9.793, 23.752], [1.414, 8.5, 23.382], [4.913, 9.751, 21.801], [1.415, 1.781, 21.995], [8.605, 9.964, 19.629], [1.515, 4.565, 19.667], [4.914, 4.502, 21.8], [6.664, 2.1, 23.812], [6.664, 9.791, 23.757], [4.914, 8.497, 23.385], [3.058, 3.314, 19.938], [8.413, 1.78, 21.995], [3.163, 0.664, 22.286], [3.201, 6.814, 18.12], [1.413, 7.03, 21.994], [4.968, 10.043, 19.578], [10.162, 5.915, 22.286], [4.914, 3.248, 23.384], [5.388, 8.067, 15.658], [5.512, 7.439, 14.274], [9.2, 2.888, 18.748], [9.946, 8.545, 15.118], [0.646, 3.15, 12.071], [5.95, 9.502, 15.404], [7.974, 8.144, 19.057], [1.877, 4.609, 13.767], [2.403, 9.893, 16.517], [4.017, 8.073, 16.337], [8.72, 2.017, 15.827], [8.457, 9.848, 14.824], [8.153, 5.997, 15.776], [3.461, 1.136, 16.277], [7.204, 8.638, 13.799], [7.5, 0.366, 16.254], [6.694, 4.727, 15.49], [6.471, 7.383, 16.57], [3.233, 3.969, 13.573], [0.104, 3.482, 14.2], [3.773, 3.425, 14.856], [1.057, 0.464, 17.769]]}, "structure_after_r2SCAN": {"cell_angstrom": [10.5, 10.5, 29.0], "elements": "O O Si O O O O O O Si Si Si Si O O Si O Si O O O Si Si O O Si O O Si O O O O Si O Si Si O O Si O O O O O O O O Si O O O Si O O O O Si Si Si Si O Si Si O O O O O Si O O Hf O O Hf O Hf Hf O O O Hf Hf O O Hf O Hf O Hf O O O Hf O Hf O O O O O Hf O O O O O O O O O O O O O O O O Hf O O Hf Hf O O O Hf O O Hf Hf O O O Hf O O Hf Hf O Hf Hf Hf P O O Sc O O O O Sc O O O Sc O Sc Sc O O P Sc O O", "tags": "1100100101001000111011101110101010011110011010010110010101100001001110102121212121212111222222121111122122221112111121111112112222112222122121221111111111111111111111", "positions_angstrom": [[2.041, 2.344, 9.946], [4.391, 8.714, 9.76], [0.344, 5.976, 6.114], [9.718, 9.804, 5.303], [4.978, 2.16, 10.568], [4.152, 6.838, 7.801], [7.251, 0.693, 5.187], [9.221, 4.528, 11.09], [0.529, 8.757, 7.421], [6.947, 10.096, 11.215], [0.458, 9.596, 8.794], [3.5, 6.407, 6.374], [5.206, 5.543, 11.67], [6.832, 5.11, 6.664], [0.654, 3.058, 7.846], [5.507, 4.121, 6.533], [6.957, 10.276, 9.649], [9.497, 8.496, 11.082], [7.855, 5.621, 9.044], [6.113, 8.684, 7.807], [1.615, 0.664, 11.876], [5.422, 3.455, 9.623], [8.176, 5.655, 10.65], [4.323, 5.068, 5.917], [0.316, 8.811, 11.993], [1.67, 9.597, 11.475], [4.821, 2.893, 17.572], [5.189, 3.599, 8.041], [0.657, 2.084, 9.121], [5.562, 2.706, 5.661], [6.826, 5.794, 11.558], [8.28, 10.356, 7.39], [7.056, 1.015, 11.889], [6.818, 10.139, 8.073], [4.544, 0.043, 5.271], [2.018, 2.204, 11.568], [5.24, 1.531, 16.783], [5.721, 9.29, 11.889], [9.632, 9.19, 9.627], [5.759, 1.071, 5.824], [3.595, 9.379, 7.421], [4.504, 6.963, 11.61], [6.974, 3.286, 10.218], [9.48, 6.137, 7.044], [3.239, 2.756, 12.46], [8.721, 3.647, 7.394], [3.735, 7.748, 5.412], [1.662, 9.334, 9.86], [0.486, 8.895, 5.787], [9.887, 2.187, 10.145], [9.078, 6.986, 10.903], [1.92, 6.02, 6.592], [4.563, 8.34, 8.225], [9.061, 2.57, 12.887], [1.916, 9.595, 5.342], [4.771, 4.765, 10.311], [0.292, 7.362, 5.218], [4.399, 8.499, 11.35], [6.354, 2.418, 11.536], [8.717, 0.44, 5.919], [3.476, 9.358, 5.793], [0.119, 4.393, 5.635], [10.071, 3.192, 6.63], [9.706, 3.066, 11.524], [9.642, 1.796, 5.917], [0.574, 0.648, 8.417], [3.06, 9.044, 12.04], [1.527, 9.246, 15.075], [6.416, 1.782, 15.654], [8.234, 5.179, 7.531], [8.217, 9.24, 11.792], [5.866, 0.78, 7.42], [6.99, 5.873, 22.191], [1.253, 2.466, 15.676], [5.242, 6.987, 21.9], [6.793, 6.842, 18.521], [6.989, 4.5, 23.663], [5.129, 4.122, 19.536], [1.743, 3.21, 23.291], [1.548, 6.278, 18.415], [3.492, 4.5, 23.662], [10.685, 8.594, 19.469], [8.742, 8.46, 23.287], [2.958, 3.258, 16.671], [1.744, 9.715, 21.705], [2.756, 8.726, 18.204], [8.471, 4.17, 19.596], [9.094, 0.193, 17.697], [3.49, 5.873, 22.189], [3.491, 9.75, 23.663], [10.492, 0.627, 22.187], [10.491, 4.503, 23.664], [3.492, 2.06, 23.718], [6.992, 7.309, 23.716], [1.702, 9.959, 19.47], [1.743, 4.464, 21.708], [10.151, 6.916, 18.513], [8.817, 7.229, 14.093], [4.384, 4.918, 12.925], [6.382, 3.237, 12.877], [6.959, 5.689, 20.13], [8.74, 4.465, 21.708], [8.742, 3.209, 23.291], [10.333, 5.406, 20.022], [10.492, 2.061, 23.715], [3.491, 7.309, 23.714], [5.242, 1.738, 21.901], [10.492, 7.312, 23.715], [6.818, 3.121, 19.618], [1.435, 3.256, 18.051], [5.267, 5.595, 18.112], [8.74, 9.714, 21.703], [7.086, 0.158, 20.084], [3.099, 5.165, 16.828], [10.0, 7.272, 16.554], [3.529, 0.275, 20.023], [8.741, 6.989, 21.9], [3.486, 5.827, 19.964], [8.487, 5.579, 17.974], [7.625, 3.164, 14.607], [5.301, 8.13, 18.982], [5.864, 0.352, 17.718], [10.473, 1.852, 17.293], [6.991, 0.624, 22.191], [9.406, 4.459, 14.803], [10.542, 0.566, 20.086], [10.491, 9.753, 23.657], [1.743, 8.46, 23.287], [5.241, 9.711, 21.706], [1.743, 1.741, 21.9], [8.935, 9.911, 19.553], [1.83, 4.537, 19.58], [5.242, 4.462, 21.706], [6.992, 2.059, 23.717], [6.992, 9.75, 23.662], [5.242, 8.457, 23.29], [3.385, 3.291, 19.792], [8.741, 1.74, 21.9], [3.491, 0.624, 22.192], [3.52, 6.752, 18.025], [1.741, 6.989, 21.899], [5.299, 10.01, 19.508], [10.491, 5.875, 22.192], [5.242, 3.208, 23.289], [5.68, 8.009, 15.578], [5.791, 7.389, 14.19], [9.466, 2.854, 18.627], [10.283, 8.45, 15.002], [0.779, 3.15, 12.039], [6.228, 9.447, 15.34], [8.31, 8.107, 18.93], [2.017, 4.538, 13.788], [2.695, 9.837, 16.444], [4.312, 7.985, 16.251], [9.042, 1.973, 15.716], [8.774, 9.759, 14.761], [8.46, 5.941, 15.736], [3.792, 1.057, 16.222], [7.502, 8.567, 13.783], [7.831, 0.314, 16.177], [6.957, 4.693, 15.443], [6.785, 7.338, 16.466], [3.375, 3.932, 13.562], [0.282, 3.3, 14.23], [3.969, 3.324, 14.783], [1.395, 0.395, 17.692]]}, "run_times": ["melt and quench of 2 cells with the learned potential PET-MAD, 64 runs (166 atoms): 2,189 to 5,757 s each on 4 vCPUs (AMD EPYC, Intel Xeon).", "r²SCAN relaxation, 128 runs (166 atoms): 149 to 872 s each on 16 vCPUs (AMD EPYC, Intel Xeon).", "HSE06 single point, 4 runs (166 atoms): 520 to 951 s each on 16 vCPUs (AMD EPYC, Intel Xeon)."]}